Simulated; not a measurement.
{"material": "amorphous La₆₁Si₂₀Hf₁₄Ta₅ oxide", "nominal_atomic_percent": {"Hf": 5.15, "La": 22.43, "O": 63.24, "Si": 7.35, "Ta": 1.84}, "how_its_cells_were_made": "The learned potential PET-MAD-S 1.6 cooled 6 melts of about 99 atoms (starting temperature 3600 to 3900 K) at 78 to 86 K/ps, with its pressure corrected to DFT's, to 45% of their starting temperature, and then to 300 K in a few ps. VASP, in r²SCAN+rVV10 without spin, then relaxed each glass's atoms and volume at 0 K. Springs kept the hot anions from pairing. So fast a quench leaves more disorder than a real glass has, and the composition may really crystallise or unmix.", "cells": 6, "density": {"method": "The volume that VASP's r²SCAN+rVV10 gave after the learned potential's quench.", "known_error": "It was 4% from the measured density (root mean square) in 45 oxide glasses and dense films.", "g_per_cm3": 6.2}, "thermal_conductivity": {"method": "Calculated by the harmonic theory of Allen and Feldman, in r²SCAN+rVV10 without spin, by our plane-wave PAW DFT code. That relaxed each cell's atoms again at its volume, to 0.003 eV/Å, and found its force constants by perturbation theory, at 500 eV and Γ. They were interpolated to 4×4×4 wavevectors, with the long-ranged forces of the Born charges. A mode's diffusivity sums its couplings to the others by the heat flux, and we gave that sum's delta function a Gaussian's standard deviation of 0.95 to 0.99 meV, which is four spacings of the lower half of the modes. The modes have Bose–Einstein statistics, and the structure is frozen at every temperature. Anharmonicity, the long free paths of sound waves, any electrons' heat and a film's interfaces are left out.", "known_error": "It usually reads low, and it failed its check on films. For about 55 bulk oxide glasses at room temperature, it gave a median 0.8 of the measured value, and 0.65 to 1.1 for eight in ten. About a quarter of those were measured as diffusivities, which we multiplied by our own heat capacities. For 19 oxide and nitride films the median was 0.8 too, but that range was 0.5 to 1.6, and it predicted the changes between one laboratory's films no better than assuming none. In–Zn and In–Ga–Zn oxides read 0.45 to 0.75, and no oxide of Hf or Zr could be checked. Other temperatures are nearly unchecked, and the cold values can be much lower still, as Si₃N₄'s was at 100 K.", "numerical_tests": "In tests on three to fourteen oxide cells each, other k-points, a higher cutoff or HSE06 moved the value at 300 K by under 2%. Twice the atoms moved Al₂O₃'s by 2%, and SiO₂'s by −1 ± 8%. VASP's force constants, with our own sum, agreed within 3% in two cells.", "cautions": ["Some of these results are doubtful; see the notes after them."], "at_300_k_w_per_m_k": 0.662, "its_standard_error_over_the_cells": 0.007, "by_cell_at_300_k_w_per_m_k": {"1": 0.656, "2": 0.636, "3": 0.673, "4": 0.683, "5": 0.669, "6": 0.656}, "thermal_diffusivity_at_300_k_mm2_per_s": 0.309, "by_temperature_w_per_m_k": {"100 K": 0.375, "150 K": 0.492, "200 K": 0.571, "250 K": 0.625, "300 K": 0.662, "400 K": 0.707, "500 K": 0.732, "600 K": 0.746}, "notes_on_the_results": {"cautions": ["In cell 5, the Bragg reflections are near or over our limit for a glass, so there may be some crystalline order.", "In cells 4 and 5, some interpolated modes away from Γ are imaginary, and are left out."]}}, "minimum_thermal_conductivity": {"method": "Cahill and Pohl's formula, for comparison, with the speeds of sound from Voigt's averages of VASP's r²SCAN+rVV10 elastic constants. For those a learned potential proposed how the ions follow a strain.", "known_error": "For about 75 oxides and nitrides, the value at 300 K was a median 1.0 times the measured one, and 0.7 to 1.6 for eight in ten. Such cells' Young's moduli average about a fifth under the measured ones, so the speeds are probably a tenth low.", "longitudinal_and_transverse_speeds_km_per_s": [4.58, 2.33], "at_300_k_w_per_m_k": 0.78, "at_high_temperature_w_per_m_k": 0.85}, "thermodynamics": {"method": "Our harmonic sums over the same r²SCAN+rVV10 modes of our DFT code, at constant volume.", "known_error": "They weren't checked against measurements. They leave out anharmonicity, expansion, the glass transition and the configurational entropy.", "heat_capacity_j_per_g_k": {"100 K": 0.165, "150 K": 0.234, "200 K": 0.283, "250 K": 0.319, "300 K": 0.345, "400 K": 0.38, "500 K": 0.4, "600 K": 0.413}, "vibrational_entropy_at_300_k_j_per_k_and_mole_of_atoms": 22.6, "zero_point_energy_mev_per_atom": 65.0}, "vibrations": {"method": "Our sums over the same harmonic r²SCAN+rVV10 modes and Allen–Feldman diffusivities of our DFT code, with the cells pooled. A participation ratio is 1 where all atoms share a mode's energy equally.", "known_error": "They weren't checked against measurements. In four cells of various glasses, VASP's wavenumbers agreed within about 5 cm⁻¹ (root mean square). So small a cell describes the lowest band poorly, and overstates a localised mode's participation ratio.", "columns": ["per cent of the modes", "their mean diffusivity in mm²/s", "per cent of the conductivity at 300 K", "their mean participation ratio at Γ", "per cent of the infrared intensity at Γ, by the Born charges of every cell"], "by_wavenumber_per_cm": {"0 to 100": [13.1, 0.501, 27.2, 0.24, 1.7], "100 to 200": [21.7, 0.331, 28.9, 0.34, 10.6], "200 to 300": [16.9, 0.225, 14.1, 0.36, 22.7], "300 to 400": [13.8, 0.276, 12.7, 0.3, 20.0], "400 to 500": [11.1, 0.293, 9.4, 0.31, 12.9], "500 to 600": [9.3, 0.262, 6.0, 0.28, 7.3], "600 to 700": [3.1, 0.137, 0.9, 0.11, 3.4], "700 to 800": [1.7, 0.037, 0.1, 0.05, 2.2], "800 to 900": [4.0, 0.051, 0.2, 0.07, 6.9], "900 to 1000": [4.3, 0.102, 0.4, 0.07, 9.8], "1000 to 1100": [0.9, 0.093, 0.1, 0.05, 2.5]}}, "dielectric_response": {"method": "Perturbation theory in r²SCAN+rVV10 by our DFT code, on a shifted 2×2×2 mesh, with the ions' part from the harmonic modes at Γ. One soft mode can dominate that part in a cell, so these are medians over every cell.", "known_error": "These weren't themselves checked against measurements. In 356 oxide cells both constants were a median 2% above those of a method in VASP, whose static constant erred by about 25% against measured oxides. That one was 1.6 to 1.8 times too high for five of nine films with much La or Zr, and only 0.4 to 0.6 of the four highest measured constants, those of Nb₂O₅, SrTa₂O₆, LaLuO₃ and a bismuth borate.", "electronic_dielectric_constant": 3.88, "static_dielectric_constant": 20.1, "mean_born_charges_e": {"Hf": 4.69, "La": 4.11, "O": -2.37, "Si": 3.19, "Ta": 5.36}}, "run_times": ["r²SCAN+rVV10 relaxation, perturbation theory with a field and Allen–Feldman sums in our DFT code, 6 runs (98 to 101 atoms): 593 to 772 s each on 16 vCPUs (AMD EPYC)."]}